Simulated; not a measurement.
{"formula": "YF3", "space_group": "Pnma", "property": "point defect", "of": {"defect": "F vacancy", "site": ["F", "8d", 0.1653, 0.5632, 0.8798]}, "method": {"name": "HSE06 supercell at one k-point, with the atoms relaxed from where r²SCAN left them after a search in PBEsol, and corrected for its size, with r²SCAN's changes of energy in a larger supercell of 192 atoms", "program": "VASP 6.6.1, with our DFT code for the band gap and the permittivities, and pydefect 0.10.1 for the correction", "known_error": "Seven anion vacancies' levels were 0.5 eV from measured ones on average; those tests had no larger supercell and no relaxation in the hybrid."}, "notes": ["The study in r²SCAN has these doubts. A charge more negative than −1 would be unusual for this defect, and isn't counted. Its last electrons may be trapped on the host's atoms beside it. Whether a charge more negative than −1 is stable isn't known, since that turns on an energy that this method can't give. The hybrid started only from its structures, so a level beside a charge of −2 isn't settled here either.", "The remaining notes are on the crystal's structure and ground state.", "The gap of a halide in r²SCAN is typically 25 to 35% too narrow, by our tests."], "caution": "Some of these results are doubtful; see the notes after them.", "values": {"host_band_gap_eV": 10.25, "stable_charges": [1, 0, -1], "further_charges_may_be_stable": true, "transition_levels": [{"charges": "+1/0", "above_valence_band_eV": 7.44, "below_conduction_band_eV": 2.8}, {"charges": "0/-1", "above_valence_band_eV": 8.31, "below_conduction_band_eV": 1.94}], "capture_of_a_carrier": {"charge_before": 0, "captures": "hole", "zero_phonon_line_eV": 7.44, "relaxation_energy_eV": 1.73, "mean_phonon_energy_meV": 43, "huang_rhys_factor": 40.8, "classical_barrier_to_nonradiative_capture_eV": 4.7, "emission_peak_if_radiative_eV": 5.71, "emission_width_at_300_K_eV": 0.78}}, "structure": {"cell": {"a": 6.378, "b": 6.862, "c": 4.375}, "sites": [["Y", "4c", 0.1311, 0.25, 0.0621], ["F", "4c", 0.4775, 0.25, 0.912], ["F", "8d", 0.1653, 0.5632, 0.8798]], "relaxed_in": "r²SCAN", "starting_structure": "a measured one from the Crystallography Open Database"}, "ground_state": {"method": "r²SCAN", "program": "our DFT code", "energy_above_hull_meV_per_atom": 0, "magnetic_order": "none"}, "notes_on_the_results": {"notes": ["Charges from +1 to −3 were calculated, in a supercell of 96 atoms whose images lie 10.3 Å apart. There, at one mean-value k-point, away from Γ, VASP relaxed 24 defect structures with PBEsol, and then, with r²SCAN, the best at each charge that the defect held. A relaxation stops, often at its first step in the second functional, once it is predicted to gain under 4 meV more in the first or 8 meV in the second, and that gain is counted. One that runs out of steps may have up to 50 meV left. The size correction (after Kumagai and Oba) uses a static permittivity of 9.2 to 14.1 by axis. Each of two sites of F had its own search through the charges. The numbers here are for the site F2, on which the defect costs least in r²SCAN, to within 0.1 eV, in mid-gap.", "VASP then relaxed the perfect cell and five of the defect's structures in HSE06, on the same lattice. The perfect cell's atoms moved by up to 0.02 Å, which gained 0.03 eV, and the defect's structures were given the same moves beforehand. The valence-band top is the perfect cell's highest level, moved by r²SCAN's step from its k-point to the true top. The gap of 10.25 eV is HSE06's by our DFT code on r²SCAN's structure, less the 0.01 eV by which relaxing narrowed it at the cell's k-point.", "With r²SCAN, VASP also relaxed the states that are stable or nearly so in a larger supercell, of 192 atoms whose images lie 13.7 Å apart, and corrected them likewise. That changed their energies by −0.02 eV at +1, 0.00 eV at 0, 0.00 eV at −1, −0.02 eV at −2 and −0.08 eV at −3. HSE06 wasn't run in that cell, and its energies at those charges are given the same changes.", "As the Fermi level rises through the gap, the defect's charge seems to go from +1 to 0, then −1, then −2, then −3. (+1/0) lies 7.44 eV above the valence-band top and 2.80 eV below the conduction-band bottom. (0/−1) lies 8.31 eV above the valence-band top and 1.94 eV below the conduction-band bottom. (−1/−2) isn't settled, and came out 9.74 eV above the valence-band top and 0.50 eV below the conduction-band bottom. (−2/−3) isn't settled, and came out 9.97 eV above the valence-band top and 0.27 eV below the conduction-band bottom.", "Counting from the valence-band top, the study from r²SCAN's energies, in HSE06's gap of 10.26 eV on r²SCAN's structure, has (+1/0) at 7.29 eV; (0/−1) at 8.28 eV; (−1/−2) at 9.66 eV; (−2/−3) at 9.97 eV. Not all of that study's levels are settled.", "At a charge of +1, its 3 nearest Y (at first 2.30 Å away) move about 0.15 Å outwards, and its 7 nearest F (at first 2.51 to 2.78 Å away) move by up to 0.3 Å inwards. At a charge of 0, with one unpaired electron and 85% of the atoms' spin on three Y, its 3 nearest Y (at first 2.30 Å away) move by under 0.05 Å on average, and its 7 nearest F (at first 2.51 to 2.78 Å away) move about 0.05 Å inwards. At a charge of −1, its 3 nearest Y (at first 2.30 Å away) move about 0.1 Å inwards, and its 7 nearest F (at first 2.51 to 2.78 Å away) move about 0.05 Å outwards. At a charge of −2, with one unpaired electron and 74% of the atoms' spin on two Y, its 3 nearest Y (at first 2.30 Å away) move about 0.15 Å inwards, and its 7 nearest F (at first 2.51 to 2.78 Å away) move about 0.1 Å outwards. At a charge of −3, with two unpaired electrons and 77% of the atoms' spin on three Y, its 3 nearest Y (at first 2.30 Å away) move by up to 0.5 Å inwards, and its 7 nearest F (at first 2.51 to 2.78 Å away) move about 0.15 Å outwards.", "The defect's own relaxation in HSE06 gained 0.00 eV at +1, 0.01 eV at 0, 0.01 eV at −1, 0.02 eV at −2 and 0.03 eV at −3.", "At a charge of 0 the defect can capture a hole from the valence-band top, which frees 7.44 eV. The atoms then move, by 3.6 amu^½ Å in mass-weighted distance, and give 1.73 eV to phonons, so the emission peaks at 5.71 eV. Of that relaxation, 0.56 eV is the correction for the cell's size, mostly for the ions' polarisation beyond it. The motion and its forces are only those within the cell. By the forces that set off that motion, the phonons' mean energy is 43 meV, and so the Huang–Rhys factor is 41. That makes the band 0.64 eV wide at half its height in the cold, and 0.78 eV at 300 K. The two states' parabolas cross 4.7 eV up, which is the classical barrier to capture without light. Any error in HSE06's gap passes into these energies. Stiff modes rule the phonons' mean energy, so the Huang–Rhys factor is a lower bound. In our one test, HSE06 put the emission of C in GaN 0.6 eV too low.", "That near the conduction-band bottom, and at so high a charge, (−2/−3) may not lie in the gap at all, given the error of the correction for the cell's size.", "The levels on the other site are only for information, and are from r²SCAN's energies in the first supercell, counted from HSE06's valence-band top. On F1 it costs 0.11 eV more in mid-gap, and has (+1/0) at 7.25 eV; (0/−1) at 8.31 eV; (−1/−2) at 9.69 eV; (−2/−3) at 10.06 eV.", "Each charge's spin was chosen in PBEsol, at a k-point that splits degenerate levels, so a higher one may be the true one. An element's sites are numbered in the order in which the structure lists them.", "HSE06 often makes so wide a gap too narrow, by a few tenths of an eV or, in the widest, by over 2 eV, so levels may lie further from one edge or both than is given, and one just inside the true gap may be missed."]}, "run_times": {"this_property": ["Our DFT code, r²SCAN single point (16 atoms, 48 k-points): 14 s on 4 vCPUs (Intel Xeon).", "Our DFT code, HSE06 single point with band energies (16 atoms, 45 k-points, bands at 8 k-points): 62 s on 16 vCPUs (AMD EPYC).", "Our DFT code, r²SCAN single point with band energies (16 atoms, 108 k-points, bands at 4 k-points): 7 s on 4 vCPUs (AMD EPYC).", "Our DFT code, r²SCAN DFPT Γ-point phonons, permittivity and Born charges with their ground state (16 atoms, 48 k-points, further k-points of its own for the field's response): 24 s on 16 vCPUs (AMD EPYC).", "pydefect, finite-size charge corrections, 36 runs: 2 to 3 s each on 4 vCPUs, summing to 85 s.", "Its runs, timed or not, include those on the perfect crystal, and the semilocal search for the defect's structures."]}}